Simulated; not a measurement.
{"formula": "C15H18O3", "space_group": "C2", "property": "refractive index and optical absorption", "method": {"name": "r²SCAN+rVV10 by independent particles, moved to HSE06's gap, without excitons, local fields, phonons or spin–orbit coupling", "program": "dft", "known_error": "In our tests on three crystals of molecules or rare-gas atoms the refractive index was 6 to 9% too high, partly because their relaxed cells are denser than the measured ones."}, "notes": ["Local fields, which are strong in a molecule or a molecular ion, would lower the index most along its bonds, and can halve the birefringence, though they hardly changed a carbonate's.", "The onsets rest on HSE06's gap, which is too narrow in such crystals, and leave out excitons, which lower a real edge and so take back much of that error, or reverse it. In our two tests, that gap lay 0.3 and 0.4 eV above the measured edge of absorption.", "Coordinates of k are in the reciprocal axes of the conventional cell.", "The remaining notes are on the crystal's structure and ground state.", "In a crystal of molecules, the gap in r²SCAN+rVV10 was typically 35 to 45% narrower than by G₀W₀ in our tests."], "structure": {"cell": {"a": 15.551, "b": 7.185, "c": 10.956, "beta": 103.61}, "sites": [["C", "4c", 0.0286, 0, 0.1848], ["C", "4c", 0.0396, 0.7676, 0.3582], ["C", "4c", 0.0563, 0.8027, 0.2265], ["C", "4c", 0.1209, 0.3537, 0.005], ["C", "4c", 0.1272, 0.8023, 0.445], ["C", "4c", 0.1329, 0.3916, 0.7271], ["C", "4c", 0.1425, 0.3663, 0.5956], ["C", "4c", 0.1573, 0.7692, 0.2473], ["C", "4c", 0.1926, 0.3254, 0.961], ["C", "4c", 0.1942, 0.808, 0.3862], ["C", "4c", 0.1981, 0.3306, 0.406], ["C", "4c", 0.2023, 0.2997, 0.8293], ["C", "4c", 0.2036, 0.8699, 0.1609], ["C", "4c", 0.2133, 0.3341, 0.547], ["C", "4c", 0.2172, 0.8248, 0.9568], ["H", "4c", 0.0137, 0.8551, 0.6237], ["H", "4c", 0.0187, 0.6227, 0.3645], ["H", "4c", 0.0428, 0.0139, 0.8255], ["H", "4c", 0.0396, 0.7249, 0.9167], ["H", "4c", 0.0441, 0.0334, 0.0953], ["H", "4c", 0.0621, 0.0997, 0.2553], ["H", "4c", 0.0556, 0.365, 0.9432], ["H", "4c", 0.0677, 0.3385, 0.7323], ["H", "4c", 0.0806, 0.387, 0.5261], ["H", "4c", 0.1268, 0.372, 0.1048], ["H", "4c", 0.1356, 0.8153, 0.5455], ["H", "4c", 0.1309, 0.5409, 0.7479], ["H", "4c", 0.129, 0.3598, 0.3615], ["H", "4c", 0.1649, 0.62, 0.2308], ["H", "4c", 0.2024, 0.1493, 0.8103], ["H", "4c", 0.2034, 0.0213, 0.1737], ["H", "4c", 0.2162, 0.1955, 0.3734], ["H", "4c", 0.2389, 0.4345, 0.3737], ["O", "4c", 0.0128, 0.67, 0.1365], ["O", "4c", 0.1578, 0.8352, 0.0292], ["O", "4c", 0.1939, 0.8175, 0.8434]], "relaxed_in": "r²SCAN+rVV10", "starting_structure": "a measured one from the Crystallography Open Database"}, "values": {"refractive_index_at_long_wavelengths": 1.72, "electronic_permittivity": 2.97, "refractive_index_at_589_nm": 1.76, "refractive_index_at_589_nm_by_polarisation": {"along b": 1.6, "at 32° from c": 1.7, "at 19° from a": 1.98}, "birefringence_at_long_wavelengths": 0.319, "birefringence_at_589_nm": 0.381, "abbe_number": 23, "onset_of_direct_absorption_at_1_per_μm_eV": 3.75, "onset_above_band_gap_eV": 0.68, "onset_of_direct_absorption_at_10_per_μm_eV": 4.56, "direct_absorption_at_589_nm_per_μm": 0, "efficiency_of_an_ideal_solar_cell_0.5_μm_thick_by_direct_absorption_percent": 0.9}, "ground_state": {"method": "r²SCAN+rVV10", "program": "dft", "energy_above_hull_meV_per_atom": 182, "magnetic_order": "none"}, "notes_on_the_results": {"notes": ["Every transition is moved up by 0.84 eV, which makes the least direct gap 3.09 eV, as in HSE06. The band gap in HSE06 is 3.06 eV, and without phonons nothing is absorbed between the two.", "The transition across r²SCAN+rVV10's least direct gap, at the zone-boundary point k = (1, 0, −0.5), is forbidden or nearly so: its Kane energy 2|p|²/m is under 0.01 eV. The first transition at that point whose mean Kane energy is 1 eV or more lies 1.62 eV higher.", "Direct absorption that is under 1 per μm, but can still matter in a thick piece, begins at the least direct gap of 3.09 eV.", "Some polarisation reaches 1 per μm at 3.68 eV, and at 4.68 eV all of them do, a spread of 1.00 eV. The first polarisation lies at 32° from c and the last at 30° from c, 62° apart. In between, the strongest absorption falls back to 0.78 per μm, at 4.00 eV.", "Up to 10 eV, the mean ε₂, smoothed by 0.1 eV, has peaks of 6.6 at 4.7 eV, 1.1 at 5.7 eV and 1.8 at 9.0 eV.", "Sunlight (AM1.5G) offers 1.5 mA/cm² above the band gap of 3.06 eV, of which a film 500 nm thick on a mirror, with no reflection at its front, absorbs 0.4. With only the radiative loss of a perfect absorber with that gap, a film's efficiency would be 0.9%."]}, "run_times": {"this_property": ["HSE06 single point with band energies (72 atoms, 30 k-points, bands at 4 k-points): 85 s on 32 vCPUs (Intel Xeon).", "r²SCAN+rVV10 single point with independent-particle optics (72 atoms, 30 k-points, 253 bands, k·p interpolation between the k-points): 1.9 min on 16 vCPUs (Intel Xeon).", "r²SCAN+rVV10 single point with independent-particle optics (72 atoms, 30 k-points, 1 k-point for the optics, 90 empty bands): 50 s on 16 vCPUs (Intel Xeon).", "Together these used 90 vCPU-minutes."]}}